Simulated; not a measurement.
{"formula": "Sr3CrN4", "space_group": "Pbca", "property": "electric field gradients and quadrupole couplings", "method": {"name": "r²SCAN", "program": "dft", "known_error": "In our tests on 74 crystals, 83 quadrupole couplings of various elements lay typically 10% from the measured ones, and within 25% four times in five, though small ones can be far off."}, "notes": ["The gradients are for atoms at rest. Vzz is the tensor's principal value of largest size. A coupling is the size of eQVzz/h, for the isotope's tabulated quadrupole moment Q (Stone, IAEA, INDC(NDS)-0833, 2021). A site's number counts its element's sites in the structure's order.", "The remaining notes are on the crystal's structure and ground state.", "The gap in r²SCAN is typically 20 to 30% too narrow, by our tests."], "caution": "Some of these results are doubtful; see the notes after them.", "structure": {"cell": {"a": 9.559, "b": 11.228, "c": 10.17}, "sites": [["Sr", "8c", 0.0292, 0.1061, 0.1279], ["Sr", "8c", 0.1275, 0.6443, 0.0272], ["Sr", "8c", 0.1971, 0.114, 0.7188], ["Cr", "8c", 0.1957, 0.1117, 0.4016], ["N", "8c", 0.0694, 0.011, 0.3464], ["N", "8c", 0.1205, 0.221, 0.497], ["N", "8c", 0.1886, 0.5338, 0.5024], ["N", "8c", 0.2143, 0.6728, 0.2692]], "relaxed_in": "r²SCAN", "starting_structure": "a measured one from the Crystallography Open Database"}, "values": {"sites": {"Sr1": {"Vzz_1e21_V_per_m2": 6.25, "asymmetry": 0.86, "isotope": "87Sr", "quadrupole_coupling_size_MHz": 46.1, "highest_NQR_line_MHz": 7.2}, "Sr2": {"Vzz_1e21_V_per_m2": -7.85, "asymmetry": 0.7, "isotope": "87Sr", "quadrupole_coupling_size_MHz": 57.9, "highest_NQR_line_MHz": 9.25}, "Sr3": {"Vzz_1e21_V_per_m2": 5.27, "asymmetry": 0.32, "isotope": "87Sr", "quadrupole_coupling_size_MHz": 38.9, "highest_NQR_line_MHz": 6.42}, "Cr": {"Vzz_1e21_V_per_m2": -1.2, "asymmetry": 0.69, "isotope": "53Cr", "quadrupole_coupling_size_MHz": 4.34, "highest_NQR_line_MHz": 2.34}, "N1": {"Vzz_1e21_V_per_m2": -1.16, "asymmetry": 0.62, "Vzz_axis": "at 87° to its shortest bond (to Cr)", "isotope": "14N", "quadrupole_coupling_size_MHz": 0.573, "highest_NQR_line_MHz": 0.519}, "N2": {"Vzz_1e21_V_per_m2": 1.33, "asymmetry": 0.58, "Vzz_axis": "at 79° to its shortest bond (to Cr)", "isotope": "14N", "quadrupole_coupling_size_MHz": 0.656, "highest_NQR_line_MHz": 0.586}, "N3": {"Vzz_1e21_V_per_m2": 1.14, "asymmetry": 0.51, "Vzz_axis": "at 81° to its shortest bond (to Cr)", "isotope": "14N", "quadrupole_coupling_size_MHz": 0.564, "highest_NQR_line_MHz": 0.495}, "N4": {"Vzz_1e21_V_per_m2": 1.19, "asymmetry": 0.69, "Vzz_axis": "at 78° to its shortest bond (to Cr)", "isotope": "14N", "quadrupole_coupling_size_MHz": 0.587, "highest_NQR_line_MHz": 0.541}}}, "ground_state": {"method": "r²SCAN", "program": "dft", "energy_above_hull_meV_per_atom": 0, "magnetic_order": "none"}, "notes_on_the_results": {"notes": ["By Löwdin's projections, N1's p orbital along the axis of Vzz holds 1.39 electrons, and the two across it 1.35 each on average; N2's p orbital along the axis of Vzz holds 1.35 electrons, and the two across it 1.36 each on average; N4's p orbital along the axis of Vzz holds 1.36 electrons, and the two across it 1.37 each on average. These counts move charge from anions to cations, so they compare only between sites with like neighbours, and to about 0.03 electron. In our tests an imbalance of under 0.2 electron followed the gradient poorly.", "Where the asymmetry is near 1, Vzz's sign and axis say little."]}, "run_times": {"this_property": ["r²SCAN single point with electric field gradients (64 atoms, 36 k-points): 54 s on 16 vCPUs (AMD EPYC).", "r²SCAN single point (64 atoms, 36 k-points): 56 s on 16 vCPUs (AMD EPYC).", "Together these used 29 vCPU-minutes."]}}